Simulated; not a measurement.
{"formula": "C22H22N4NiO4", "space_group": "P-1", "property": "band gap", "method": {"name": "HSE06, without phonons or spin–orbit coupling", "program": "dft", "known_error": "In our tests on 44 magnetic insulators of 3d metals, HSE06 missed the measured gap, mostly an edge of absorption, by 0.7 eV on average, and was usually too wide."}, "notes": ["The least direct gap is taken within one spin.", "Excitations within a partly filled d shell can absorb light far below this gap.", "Coordinates of k are in the reciprocal axes of the conventional cell.", "The remaining notes are on the crystal's structure and ground state.", "r²SCAN+rVV10 can choose the wrong magnetic order, or give one to a crystal that really has none."], "caution": "The crystal's structure or ground state is in some doubt; see the notes after the results.", "structure": {"cell": {"a": 6.054, "b": 9.557, "c": 10.307, "alpha": 63.74, "beta": 85.48, "gamma": 74.19}, "sites": [["N", "2i", 0.0382, 0.6705, 0.5144], ["N", "2i", 0.2571, 0.8066, 0.1525], ["H", "2i", 0.0025, 0.76, 0.7218], ["H", "2i", 0.0967, 0.6334, 0.1756], ["H", "2i", 0.2148, 0.4463, 0.9563], ["H", "2i", 0.2603, 0.0656, 0.5575], ["H", "2i", 0.2542, 0.3815, 0.1446], ["H", "2i", 0.2374, 0.2506, 0.6937], ["H", "2i", 0.2735, 0.8712, 0.5729], ["H", "2i", 0.4516, 0.2842, 0.053], ["H", "2i", 0.4088, 0.4001, 0.3379], ["H", "2i", 0.4848, 0.8997, 0.6642], ["H", "2i", 0.4454, 0.9615, 0.1427], ["Ni", "1a", 0, 0, 0], ["C", "2i", 0.0084, 0.814, 0.7938], ["C", "2i", 0.1312, 0.2224, 0.087], ["C", "2i", 0.1596, 0.9127, 0.7616], ["C", "2i", 0.1974, 0.5699, 0.5805], ["C", "2i", 0.2708, 0.3404, 0.0603], ["C", "2i", 0.2489, 0.6519, 0.2071], ["C", "2i", 0.3028, 0.9366, 0.631], ["C", "2i", 0.3807, 0.2832, 0.7186], ["C", "2i", 0.3877, 0.4433, 0.6662], ["C", "2i", 0.4218, 0.5231, 0.2968], ["C", "2i", 0.4387, 0.837, 0.1901], ["O", "2i", 0.152, 0.164, -0.004], ["O", "2i", 0.1894, 0.9838, 0.8346]], "relaxed_in": "r²SCAN+rVV10", "starting_structure": "a measured one from the Crystallography Open Database"}, "values": {"band_gap_eV": 2.96, "gap_type": "indirect, but nearly direct", "valence_top_at": "zone-boundary point k = (0, 0.5, 0.5)", "conduction_bottom_at": "zone-boundary point k = (0.5, 0, 0)", "least_direct_gap_eV": 2.98, "least_direct_gap_at": "zone-boundary point k = (0.5, 0, 0)"}, "ground_state": {"method": "r²SCAN+rVV10", "program": "dft", "energy_above_hull_meV_per_atom": 217, "band_gap_eV": 1.48, "magnetic_order": "ferromagnetic", "kind_of_order_is_decided_in_this_method": false}, "notes_on_the_results": {"notes": ["Both edges belong to the majority spin.", "The remaining notes are on the crystal's structure and ground state.", "Its volume ends 8% smaller than in the measured structure from which it began. The calculation leaves out thermal and zero-point expansion.", "The magnetic order is undecided, since the lowest states are too close to rank with confidence."]}, "run_times": {"this_property": ["HSE06 single point with band energies (53 atoms, 18 k-points, bands at 7 k-points, spin-polarised): 28 s on 32 vCPUs (AMD EPYC)."]}}